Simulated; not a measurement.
{"formula": "NaV2O4", "space_group": "P-1", "property": "relaxed structure and ground state", "method": {"name": "PBE+D3", "program": "dft", "in_general": "The crystal is relaxed with density functional theory in a plane-wave PAW code, using PBE+D3, with spin. That is PBE, a GGA functional, with the D3(BJ) correction for dispersion forces. DFT starts from a learned potential's guess (PET-MAD or PET-OMat) where that lies near the starting structure, and from the starting structure too where the guess goes far. A few collinear magnetic orders are tried wherever a moment survives, and the relaxation keeps the starting symmetry unless such an order lowers it. All this is at 0 K, for perfectly ordered crystals, without zero-point energy, spin–orbit coupling or a Hubbard U.", "caveats": ["The ground state's runs didn't search the filling of the open d or f shell, so a state of lower energy, perhaps with a gap, may have been missed."]}, "notes": ["The crystal began in space group C2/c with 14 atoms in the primitive cell, and lost some of that symmetry."], "caution": "Some of these results are doubtful; see the notes after them.", "structure": {"cell": {"a": 4.9, "b": 5.683, "c": 6.007, "alpha": 104.69, "beta": 99.68, "gamma": 90.08}, "sites": [["Na", "2i", 0.2033, 0.2521, 0.4996], ["V", "2i", 0.2385, 0.3703, 0.0096], ["V", "2i", 0.2433, 0.8841, 0.9973], ["O", "2i", 0.0407, 0.0739, 0.7977], ["O", "2i", 0.0453, 0.5707, 0.801], ["O", "2i", 0.4497, 0.6739, 0.171], ["O", "2i", 0.457, 0.1758, 0.1921]], "relaxed_in": "PBE+D3", "starting_structure": "a measured one from the Crystallography Open Database", "before_relaxation": {"space_group": "C2/c", "cell": {"a": 11.841, "b": 5.71, "c": 4.971, "beta": 105.32}, "sites": [["Na", "4e", 0, 0.199, 0.25], ["V", "8f", 0.2487, 0.1334, 0.7698], ["O", "8f", 0.1478, 0.124, 0.0176], ["O", "8f", 0.1614, 0.372, 0.5318]]}}, "values": {"volume_Å3_per_atom": 11.38, "density_g_per_cm3": 3.94, "formation_energy_eV_per_atom": -2.243, "band_gap_eV": 0.0, "magnetic_order": "antiferromagnetic", "net_spin_moment_μB_per_formula_unit": 0.0, "largest_atomic_spin_moment_μB": 0.96}, "measured": ["The calculation began from the structure of COD 4330682 (Didier et al., Inorganic Chemistry, 2012, doi:10.1021/ic301505e)."], "notes_on_the_results": {"notes": ["Relaxed NaV₂O₄: space group P-1, 14 atoms in the primitive cell, 11.38 Å³ per atom, 3.94 g/cm³", "Neighbours: Na has 6 O at 2.33 to 2.50 Å [distorted NaO₆ trigonal prism]. V1 and V2 have 6 O at 1.92 to 2.02 Å [VO₆ octahedron, angles 82 to 95°]. O1 and O2 have 3 V at 1.92 to 2.02 Å and 2 Na at 2.38 to 2.50 Å. O3 and O4 have 3 V at 1.95 to 2.00 Å and 1 Na at 2.33 to 2.35 Å. The shortest V–V distance is 2.73 Å, Na–V 2.94 Å and Na–Na 3.45 Å.", "Formation energy: −2.243 eV per atom, from bcc Na (space group Im-3m), bcc V (space group Im-3m) and O₂ molecules.", "Magnetism: antiferromagnetic, with no net moment. Spins are parallel out to 2.77 Å, and opposed in all of the V2–V2 pairs at 2.83 Å and in all of the V1–V2 pairs at 2.93 Å. The spins form (100) layers 2.3 to 2.5 Å apart, two up and two down. The moments within atomic spheres, whose radii are about 0.4 of each atom's shortest bond and so grow with it, are V1 ±0.92, V2 ±0.96 μB.", "This is the lowest state found from 25 collinear starts. On one structure from earlier in the search, far from the final one, rougher runs with fewer k-points give the states these energies in meV per V, by the share of V–V pairs that are opposed: none at 2.80 Å, all at 2.84 Å, none at 2.86 Å and none at 5.88 Å, −11.2; none at 2.80 Å, all at 2.84 Å, none at 2.86 Å and all at 5.88 Å, −11.0; this order (half at 2.80 Å, 1/4 at 2.84 Å, half at 2.86 Å and none at 5.88 Å), −9.6; all at 2.80 Å, half at 2.84 Å, all at 2.86 Å and all at 5.88 Å, −7.6; parallel, 0. With each relaxed and with the full k-points, this state lies 24 meV per V below parallel spins. The order that is lowest in the list has no final run to set against this one, so the pattern of the opposed spins is in doubt. The list leaves out further states, from +0.2 up.", "This order ends lower than in the list, after a relaxation that strains the crystal by up to 12.7% and shifts atoms by up to 0.26 Å.", "Band gap (PBE+D3): none, or under 0.05 eV, as the valence and conduction bands touch or nearly do. The density of states at the Fermi level, averaged over about 0.1 eV, is 0.15 per eV per atom."], "on_the_method": {"caveats": ["The order that is lowest in the list has no final run to set against this one, so the pattern of the opposed spins is in doubt."]}}, "run_times": {"this_calculation": ["PBE+D3 single point, 14 runs (14 atoms): from 4 s (120 k-points, light settings) to 18 s (120 k-points, spin-polarised, light settings) on 4 vCPUs (AMD EPYC), summing to 2.3 min.", "PBE+D3 single point, 29 runs: from 4 s (28 atoms, 60 k-points, spin-polarised, light settings) to 3.4 min (56 atoms, 192 k-points, spin-polarised) on 16 vCPUs, summing to 10 min.", "PBE+D3 relaxation, 13 runs: from 17 s (28 atoms, 126 k-points, spin-polarised, 2 steps) to 2.7 min (14 atoms, 280 k-points, spin-polarised, 10 steps) on 16 vCPUs, summing to 14 min.", "PBE+D3 single point with band energies, 3 runs (28 atoms, 384 k-points, spin-polarised): from 49 s (bands at 30 k-points) to 73 s (bands at 386 k-points) on 16 vCPUs, summing to 3.2 min.", "s-dftd3, D3 dispersion energies at several volumes (28 atoms): 2 s on 4 vCPUs (AMD EPYC).", "Together these used 7.4 vCPU-hours."]}}